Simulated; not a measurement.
{"formula": "KPdPaTe3", "space_group": "Cmcm", "property": "effective masses", "method": {"name": "r²SCAN+rVV10 without spin–orbit coupling or phonons, as the bare bands' conductivity masses, averaged over each edge's carriers at 300 K", "program": "The DFT code and BoltzTraP2 26.3.1"}, "notes": ["A carrier's mass is the harmonic mean over directions.", "The distance to the next band is the least at one k-point, among the states within 0.1 eV of the edge.", "Values are capped at 50 mₑ. A heavier mass is only rough, and the interpolation's noise can make it far too light.", "In reality an actinide's 5f bands are much changed by spin–orbit coupling and by correlation, which are left out, so the figures for any edge that is made of them are only a rough guide.", "Coordinates of k are in the reciprocal axes of the conventional cell.", "The remaining notes are on the crystal's structure and ground state.", "Few compounds of Pa have been made, so a missing competing phase is likelier than usual.", "The ground state's two gaps alone don't show whether spin–orbit coupling has inverted the bands.", "Without spin–orbit coupling, a narrow gap in r²SCAN+rVV10 of a compound of Sb, Te, Hg or Tl can be too wide as well as too narrow.", "With spin–orbit coupling a gap in r²SCAN+rVV10 is usually too narrow, unless the bands are inverted, so it needn't be nearer the real one than the gap without."], "caution": "Some of these results are doubtful; see the notes after them.", "structure": {"cell": {"a": 4.3, "b": 15.458, "c": 11.052}, "sites": [["K", "4c", 0, 0.2476, 0.25], ["Pd", "4c", 0, 0.5305, 0.25], ["Pa", "4a", 0, 0, 0], ["Te", "4c", 0, 0.9255, 0.25], ["Te", "8f", 0, 0.3663, 0.5541]], "relaxed_in": "r²SCAN+rVV10", "starting_structure": "a calculated one from the Alexandria database"}, "values": {"electron_mass_mₑ": 17, "electron_masses_by_direction_mₑ": {"along a": 5.9, "along b": "over 50", "along c": "over 50"}, "electron_density_of_states_mass_mₑ": 21, "effective_density_of_conduction_states_at_300_K_per_cm3": 2.5e+21, "conduction_bottom_at": "zone-boundary point k = (0.5, 0.5, 0)", "distance_to_the_next_conduction_band_eV": 0.0, "hole_mass_mₑ": 1.4, "hole_masses_by_direction_mₑ": {"along a": 0.55, "along c": 2.5, "along b": "over 50"}, "hole_density_of_states_mass_mₑ": 3.1, "effective_density_of_valence_states_at_300_K_per_cm3": 1.3e+20, "valence_top_at": "zone-boundary point k = (0, 1, 0)", "distance_to_the_next_valence_band_eV": 0.07}, "ground_state": {"method": "r²SCAN+rVV10", "program": "dft", "energy_above_hull_meV_per_atom": 0, "magnetic_order": "none"}, "notes_on_the_results": {"notes": ["Electrons, whose edge lies at the zone-boundary point k = (0.5, 0.5, 0): 5.86 mₑ along a, 130 along b and 350 along c, with a harmonic mean of 16.5. Their density-of-states mass, with all bands and valleys, is 21.4 mₑ. At the edge's own wavevector, the next band lies 0.01 eV higher. Among the states within 0.1 eV of the edge, that vertical distance falls to zero.", "Holes, whose edge lies at the zone-boundary point k = (0, 1, 0): 0.55 mₑ along a, 2.53 along c and 290 along b, with a harmonic mean of 1.36. Their density-of-states mass, with all bands and valleys, is 3.07 mₑ. At the edge's own wavevector, the next band lies 0.31 eV lower. Among the states within 0.1 eV of the edge, that vertical distance falls to about 0.07 eV.", "HSE06 puts the conduction bottom near k = (0.4, 1, 0), so the electrons' masses may differ from these.", "The gap of these bands, 0.45 eV, is well under HSE06's with spin–orbit coupling, 0.91, so their edges may be other states than the real ones, or have other shapes."], "on_the_method": {"known_error": "We have no test on bands as narrow as its electrons', whose masses depend strongly on the functional, and whose real carriers often hop as small polarons."}}, "run_times": {"this_property": ["r²SCAN+rVV10 single point with band energies, 6 runs (12 atoms, 81 k-points): from 14 s (bands at 34 k-points) to 56 s (bands at 210 k-points) on 16 vCPUs (Intel Xeon), summing to 3.1 min.", "r²SCAN+rVV10 single point with band energies (12 atoms, 81 k-points, bands at 2 k-points): 28 s on 4 vCPUs (Intel Xeon).", "BoltzTraP2, band interpolation and Boltzmann transport (12 atoms, 12 bands, 561 irreducible k-points): 14 s on 4 vCPUs (Intel Xeon).", "Together these used 52 vCPU-minutes."]}}